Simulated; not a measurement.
{"formula": "TlInP2Se6", "space_group": "P-1", "property": "the gap, split-off energies, and Rashba and valley splittings of an insulator", "method": {"name": "a study of the band edges with spin–orbit coupling, starting from the crystal as relaxed in r²SCAN+rVV10", "program": "dft", "settings": {"functional": "r2SCAN"}, "run_in": "r²SCAN with spin–orbit coupling", "as_run": ["The DFT code calculated the crystal again in r²SCAN with spin–orbit coupling, self-consistently and with no atom moved."], "in_general": "The DFT code finds the band edges self-consistently with spin–orbit coupling, on the ground state's structure. A Rashba or other linear coefficient is half the slope at which the spins' branches part, from where time reversal joins them. In r²SCAN, split-off energies lie typically 5% under the measurements in Carrier and Wei (arXiv:cond-mat/0403409). One giant Rashba splitting matches Sakano's photoemission (arXiv:1205.3005). The gaps are too narrow. The DFT code gives the levels and spins. Our own scripts take their differences and slopes, and take the crystal field out of a split-off energy by Hopfield's model."}, "notes": ["The DFT code calculated the crystal again in r²SCAN with spin–orbit coupling, self-consistently and with no atom moved.", "The crystal has an inversion, which with time reversal keeps every level twofold, so no band's spins are split."], "structure": {"cell": {"a": 6.47, "b": 7.585, "c": 12.169, "alpha": 100.61, "beta": 93.65, "gamma": 113.3}, "sites": [["Tl", "2i", 0.185, 0.3244, 0.0385], ["In", "2i", 0.293, 0.0689, 0.5919], ["P", "2i", 0.0689, 0.6562, 0.2958], ["P", "2i", 0.1996, 0.9485, 0.2458], ["Se", "2i", 0.0545, 0.2848, 0.5383], ["Se", "2i", 0.0944, 0.9788, 0.7758], ["Se", "2i", 0.2003, 0.5556, 0.8321], ["Se", "2i", 0.3292, 0.9146, 0.0897], ["Se", "2i", 0.3585, 0.5775, 0.3152], ["Se", "2i", 0.4685, 0.1587, 0.3898]], "relaxed_in": "r²SCAN+rVV10", "starting_structure": "a measured one from the Crystallography Open Database"}, "values": {"band_gap_with_spin–orbit_coupling_in_r²SCAN_in_eV": 1.76, "split-off_energy_of_the_valence_edge_in_r²SCAN_in_eV": null, "spin_splitting_at_the_valence_edge_in_r²SCAN_in_meV": 0, "linear_coefficient_of_the_valence_edge's_spin_splitting_in_r²SCAN_in_eV_Å": 0, "share_of_Rashba's_pattern_in_the_valence_edge's_spins_in_r²SCAN_in_%": 0, "share_of_the_valence_edge's_spins_on_one_axis_in_r²SCAN_in_%": null, "overall_share_of_the_valence_edge's_spins_on_one_axis_in_r²SCAN_in_%": null, "split-off_energy_of_the_conduction_edge_in_r²SCAN_in_eV": null, "spin_splitting_at_the_conduction_edge_in_r²SCAN_in_meV": 0, "linear_coefficient_of_the_conduction_edge's_spin_splitting_in_r²SCAN_in_eV_Å": 0, "share_of_Rashba's_pattern_in_the_conduction_edge's_spins_in_r²SCAN_in_%": 0, "share_of_the_conduction_edge's_spins_on_one_axis_in_r²SCAN_in_%": null, "overall_share_of_the_conduction_edge's_spins_on_one_axis_in_r²SCAN_in_%": null, "valley_splitting_of_the_valence_edge_in_r²SCAN_in_meV": 0}, "notes_on_the_results": {"notes": ["Band gap with the coupling: 1.76 eV, indirect, from a point near k = (0.42, −0.33, 0.46) to a point near k = (0.02, −0.1, 0.39), against 1.79 eV without it. Here k is in the reciprocal axes of the conventional cell.", "Without the coupling, neither edge is a threefold level that lies clear of the other bands, so no split-off energy is given."]}, "run_times": {"this_calculation": ["r²SCAN single point (20 atoms, 18 k-points): 13 s on 4 vCPUs (AMD EPYC).", "r²SCAN single point (20 atoms, 90 k-points): 65 s on 16 vCPUs (Intel Xeon).", "r²SCAN single point with band energies, 3 runs (20 atoms, 18 k-points): from 22 s (bands at 88 k-points) to 29 s (bands at 105 k-points) on 16 vCPUs (AMD EPYC), summing to 78 s.", "r²SCAN+SOC single point with band energies (20 atoms, 18 k-points, with a search for the band edges over many further k-points): 27 s on 16 vCPUs (AMD EPYC).", "Together these used 46 vCPU-minutes."]}}